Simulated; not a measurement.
{"material": "Fdd2 Y₃Ge₅(001) on Pm-3m NdCd(110)", "family": "joints between two conductors", "design": {"substrate": "NdCd", "film": "Y3Ge5", "fit": 1}, "method": "One abrupt interface between two stoichiometric slabs in vacuum, at 0 K, with the film strained to the substrate. Indices are on the axes of each space group's standard setting. Each crystal was relaxed beforehand in r²SCAN+rVV10 in VASP. The learned potential PET-MAD ranked its faces and endings, and with D3 chose the arrangement, and but for magnetic metals and some other magnets set the film's thinning and inner displacements and each slab's far face, which DFT holds as they are. r²SCAN+rVV10 in our DFT code (PAW, 480 eV, dipole correction) relaxed up to 6 Å on each side of the interface, and the same atoms of each slab alone, for up to three pairs of endings. The values are those of the pair with the highest work of separation less the cost of its two cuts, which is the potential's less what the bare slabs gain in DFT.", "check_against_measurements": {"summary": "The works were compared with published values for 30 pairs. The 6 pairs of solid elements, whose values rest on estimated surface energies, were 0.27 J/m² off (root mean square), but the 24 of a metal on a carbide, nitride or boride, mostly measured as liquid drops and then raised by 28% (the median by which the solid metals' calculated surface energies exceed their liquids' measured surface tensions), were 1.3 J/m² too high on average, and their differences hardly beat predicting none (1.15 against 1.26 J/m²). The work functions of 41 faces, nearly all of elements, were 0.31 eV off, and 0.11 eV too low on average. Works between other compounds, and the distance, are unchecked. About a fifth of the library was added after this comparison: most of its magnets, ordered alloys and semimetals, every crystal of over 24 atoms, and those with Pr, Nd or a noble gas.", "properties": {"work of separation": {"bar": "missed, with an error in a change of 1.18 J/m², against a bar of 0.45 and 1.44 for predicting no change", "least_change_taken_as_resolved": "1.45 J/m²"}, "contact potential": {"bar": "missed, with an error in a change of 0.41 eV, against a bar of 0.30 and 0.82 for predicting no change", "least_change_taken_as_resolved": "0.45 eV"}}}, "warnings": ["The 4f electrons of Nd are held in the core, as for a trivalent atom, by pslibrary's PAW files with an added f projector that was set by agreement with VASP.", "Nothing tests how far the two crystals would react in time, or whether this interface could be grown. Other faces, endings or oxygen contents can give very different values."], "caution": "Some of these results are doubtful; see the notes after them.", "substrate": {"formula": "NdCd", "space_group": "Pm-3m", "lattice_lengths_A": [3.823, 3.823, 3.823], "face": "(110)", "cells_in_the_ending": 1, "outer_planes_before_relaxing": "NdCd, NdCd at 2.7 Å", "on_the_relaxed_bare_face": "each element's outermost atom lies at a depth of 0.0 Å for Cd and 0.0 Å for Nd", "bare_work_function_eV": 3.56}, "film": {"formula": "Y3Ge5", "space_group": "Fdd2", "lattice_lengths_A": [5.744, 17.311, 13.691], "face": "(001)", "cells_in_the_ending": 1, "outer_planes_before_relaxing": "Ge₂, Ge at 0.5 Å, Y₃ at 1.4 Å, Ge₂ at 2.5 Å", "on_the_relaxed_bare_face": "each element's outermost atom lies at a depth of 0.0 Å for Ge and 1.2 Å for Y", "note": "The lattice lengths are the unstrained crystal's, and the bare levels the strained film's.", "bare_work_function_eV": 4.44}, "fit": "2 cells of Y₃Ge₅(001) on 5 of NdCd(110), with [1-10] along [1-1-2], in 103.3 Å² and 114 atoms; the film is strained by +4.8% and −0.9% in the plane and −1.0% along its normal", "values": {"work_of_separation_J_per_m2": 1.99, "shortest_distance_across_A": 2.67, "contact_potential_eV": 0.88}, "standard_errors": {}, "definitions": {"work_of_separation_J_per_m2": "The energy to part the interface into two relaxed slabs, with the film still strained.", "shortest_distance_across_A": "The shortest distance between an atom of the substrate and one of the film.", "contact_potential_eV": "The film's work function less the substrate's, on the bare faces that join."}, "search": ["the learned potential PET-MAD, with D3's dispersion, relaxed 32 placings, and has a work of separation of 2.02 J/m² for this one", "NdCd ends, before relaxing and in one cell of its face, in NdCd, NdCd at 2.7 Å", "Y₃Ge₅ ends, before relaxing and in one cell of its face, in Ge₂, Ge at 0.5 Å, Y₃ at 1.4 Å, Ge₂ at 2.5 Å", "the potential has no spin, and was given La in place of Nd"], "other_endings": [], "bonding": "shortest distance across 2.67 Å (Ge–Cd, the film's atom first); contacts within 1.17 times their covalent radii and 0.7 Å of both atoms' shortest: Ge–Cd 5.8 per nm² at 2.67–3.00 Å, Ge–Nd 11.6 per nm² at 2.82–3.46 Å, Y–Nd 1.0 per nm² at 3.27 Å, Y–Cd 1.0 per nm² at 3.36 Å", "structure": {"cell_A": [[-7.645, 5.406, 0.0], [-3.823, -10.812, 0.0], [0.0, 0.0, 40.32]], "symbols": "Nd Cd Nd Cd Nd Cd Nd Cd Nd Cd Nd Cd Nd Cd Nd Cd Nd Cd Nd Cd Nd Cd Nd Cd Nd Cd Nd Cd Nd Cd Nd Cd Nd Cd Nd Cd Nd Cd Nd Cd Nd Cd Nd Cd Nd Cd Nd Cd Nd Cd Ge Ge Y Y Y Ge Ge Ge Ge Ge Y Y Y Ge Ge Ge Ge Ge Y Y Y Ge Ge Ge Ge Ge Y Y Y Ge Ge Ge Ge Ge Y Y Y Ge Ge Ge Ge Ge Y Y Y Ge Ge Ge Ge Ge Y Y Y Ge Ge Ge Ge Ge Y Y Y Ge Ge Ge", "substrate_atoms": 50, "positions_from_the_learned_potential_A": [[-7.65, -5.41, 7.15], [-5.73, -2.7, 7.45], [-7.65, -2.7, 10.15], [-5.73, -5.4, 9.84], [-7.65, -5.41, 12.86], [-5.73, -2.7, 12.86], [-7.53, -2.63, 15.72], [-5.7, -5.43, 15.51], [-7.16, -5.47, 18.48], [-5.8, -2.6, 18.76], [-7.65, -0.0, 7.15], [-5.73, 2.7, 7.45], [-7.65, 2.7, 10.15], [-5.73, 0.0, 9.84], [-7.65, 0.0, 12.86], [-5.73, 2.7, 12.86], [-7.68, 2.83, 15.71], [-5.82, 0.12, 15.49], [-7.71, 0.44, 18.54], [-5.53, 3.06, 18.45], [-3.83, -5.41, 7.15], [-1.91, -2.7, 7.45], [-3.83, -2.7, 10.15], [-9.55, 0.0, 9.84], [-3.82, -5.41, 12.86], [-1.91, -2.7, 12.86], [-3.94, -2.69, 15.68], [-9.51, 0.06, 15.58], [-3.71, -5.82, 18.36], [-2.42, -2.57, 18.43], [-3.83, -0.0, 7.15], [-5.73, -8.11, 7.45], [-3.83, 2.7, 10.15], [-1.91, 0.0, 9.84], [-3.82, 0.0, 12.86], [-5.73, -8.11, 12.86], [-7.65, -8.07, 15.55], [-1.92, 0.04, 15.94], [-4.33, 0.14, 18.36], [-5.86, -8.37, 18.35], [-0.0, -0.0, 7.15], [-9.56, -2.7, 7.45], [-3.83, -8.11, 10.15], [-9.55, -5.4, 9.84], [0.0, 0.0, 12.86], [-9.56, -2.7, 12.86], [-3.77, -8.15, 15.66], [-9.51, -5.36, 15.94], [-11.4, -5.35, 18.9], [-9.06, -2.78, 18.44], [-7.54, -8.07, 33.17], [-9.73, -4.32, 33.17], [-6.86, -5.31, 32.12], [-6.59, 3.74, 32.13], [-4.81, -8.89, 31.96], [-3.86, -6.19, 31.24], [-4.05, 2.72, 30.75], [-9.4, -4.28, 30.76], [-3.82, -10.79, 29.73], [-5.81, -7.0, 29.73], [-2.89, -7.95, 28.63], [-2.91, 0.98, 28.63], [-8.64, -6.19, 28.55], [-7.68, -3.48, 27.76], [-4.07, -10.26, 27.26], [-5.55, -7.52, 27.25], [-6.65, -5.32, 26.31], [-6.8, 3.75, 26.31], [-3.88, 2.74, 25.3], [-9.57, -4.3, 25.28], [-3.86, -6.17, 25.2], [-4.84, -8.85, 24.39], [-7.39, -5.56, 23.77], [-6.11, 3.94, 23.86], [-2.84, -7.96, 23.0], [-3.0, 1.02, 23.03], [-3.9, -10.65, 22.16], [-5.78, -7.14, 21.82], [-7.72, -3.4, 21.69], [-8.81, -6.09, 20.85], [-3.15, -8.0, 20.53], [-2.61, 0.84, 20.61], [-5.62, -2.66, 33.17], [-7.82, 1.09, 33.17], [-4.95, 0.1, 32.12], [-8.5, -1.67, 32.13], [-2.9, -3.49, 31.96], [-1.95, -0.78, 31.24], [-5.96, -2.69, 30.75], [-7.49, 1.12, 30.76], [-1.91, -5.38, 29.73], [-3.9, -1.59, 29.73], [-0.98, -2.54, 28.63], [-4.82, -4.43, 28.63], [-6.73, -0.78, 28.55], [-5.77, 1.92, 27.76], [-2.16, -4.86, 27.26], [-3.64, -2.11, 27.25], [-4.74, 0.09, 26.31], [-8.71, -1.65, 26.31], [-5.81, -2.64, 25.29], [-7.62, 1.08, 25.26], [-1.96, -0.8, 25.22], [-2.93, -3.49, 24.26], [-5.47, -0.23, 23.65], [-8.13, -1.43, 23.83], [-8.56, 2.8, 23.01], [-5.02, -4.4, 23.05], [-2.05, -5.25, 21.86], [-3.72, -1.78, 21.79], [-5.64, 1.97, 21.68], [-6.42, -0.8, 20.87], [-8.38, 2.78, 20.54], [-4.93, -4.47, 20.63]], "relaxed_positions_A": [[-7.65, -5.41, 7.15], [-5.73, -2.7, 7.45], [-7.65, -2.7, 10.15], [-5.73, -5.4, 9.84], [-7.65, -5.41, 12.86], [-5.73, -2.7, 12.86], [-7.59, -2.7, 15.58], [-5.69, -5.44, 15.45], [-7.31, -5.48, 18.3], [-5.82, -2.59, 18.45], [-7.65, -0.0, 7.15], [-5.73, 2.7, 7.45], [-7.65, 2.7, 10.15], [-5.73, 0.0, 9.84], [-7.65, 0.0, 12.86], [-5.73, 2.7, 12.86], [-7.69, 2.79, 15.61], [-5.85, 0.07, 15.42], [-7.68, 0.4, 18.39], [-5.58, 3.0, 18.23], [-3.83, -5.41, 7.15], [-1.91, -2.7, 7.45], [-3.83, -2.7, 10.15], [-9.55, 0.0, 9.84], [-3.82, -5.41, 12.86], [-1.91, -2.7, 12.86], [-3.88, -2.68, 15.56], [-9.49, 0.03, 15.52], [-3.73, -5.7, 18.24], [-2.34, -2.59, 18.22], [-3.83, -0.0, 7.15], [-5.73, -8.11, 7.45], [-3.83, 2.7, 10.15], [-1.91, 0.0, 9.84], [-3.82, 0.0, 12.86], [-5.73, -8.11, 12.86], [-7.67, -8.09, 15.48], [-1.88, 0.04, 15.77], [-4.18, 0.14, 18.17], [-5.85, -8.29, 18.18], [-0.0, -0.0, 7.15], [-9.56, -2.7, 7.45], [-3.83, -8.11, 10.15], [-9.55, -5.4, 9.84], [0.0, 0.0, 12.86], [-9.56, -2.7, 12.86], [-3.77, -8.14, 15.58], [-9.54, -5.4, 15.77], [-11.37, -5.31, 18.65], [-9.07, -2.69, 18.25], [-7.51, -8.1, 32.95], [-9.71, -4.35, 32.95], [-6.84, -5.34, 31.9], [-6.56, 3.7, 31.91], [-4.79, -8.93, 31.74], [-3.84, -6.22, 31.01], [-4.03, 2.68, 30.53], [-9.38, -4.32, 30.53], [-3.8, -10.83, 29.51], [-5.78, -7.03, 29.5], [-2.87, -7.98, 28.41], [-2.89, 0.94, 28.41], [-8.62, -6.22, 28.33], [-7.66, -3.52, 27.53], [-4.05, -10.3, 27.03], [-5.53, -7.55, 27.03], [-6.63, -5.35, 26.09], [-6.78, 3.72, 26.08], [-3.87, 2.71, 25.09], [-9.54, -4.33, 25.06], [-3.84, -6.21, 24.96], [-4.82, -8.88, 24.15], [-7.33, -5.59, 23.57], [-6.15, 3.89, 23.66], [-2.85, -8.01, 22.76], [-3.02, 0.97, 22.8], [-3.87, -10.68, 21.92], [-5.8, -7.18, 21.57], [-7.76, -3.42, 21.46], [-8.88, -6.09, 20.63], [-3.2, -7.97, 20.26], [-2.55, 0.78, 20.39], [-5.6, -2.69, 32.95], [-7.79, 1.05, 32.95], [-4.93, 0.07, 31.9], [-8.47, -1.7, 31.91], [-2.88, -3.52, 31.74], [-1.93, -0.82, 31.01], [-5.94, -2.72, 30.53], [-7.47, 1.09, 30.53], [-1.89, -5.42, 29.51], [-3.87, -1.62, 29.5], [-0.96, -2.58, 28.41], [-4.8, -4.46, 28.41], [-6.71, -0.81, 28.33], [-5.75, 1.89, 27.53], [-2.14, -4.89, 27.03], [-3.62, -2.15, 27.03], [-4.72, 0.05, 26.09], [-8.69, -1.69, 26.08], [-5.81, -2.67, 25.06], [-7.57, 1.04, 25.03], [-1.93, -0.83, 24.98], [-2.91, -3.52, 24.07], [-5.48, -0.32, 23.34], [-8.18, -1.47, 23.62], [-8.57, 2.78, 22.77], [-5.01, -4.46, 22.83], [-2.02, -5.29, 21.61], [-3.69, -1.85, 21.49], [-5.64, 1.96, 21.43], [-6.38, -0.83, 20.65], [-8.28, 2.76, 20.27], [-5.06, -4.47, 20.41]], "largest_force_eV_per_A": 0.053}, "notes_on_the_results": {"warnings": ["Alone, the slab of Y₃Ge₅ has rearranged, moving an atom of Ge by 1.3 Å. Its bare levels are that slab's, and the work is measured against it."]}, "run_times": ["structure search with the learned potential PET-MAD and D3 (114 atoms): 119 s on 16 vCPUs (AMD EPYC).", "r²SCAN+rVV10 relaxation of a slab in our DFT code, 3 runs (50 to 114 atoms): 49 to 1,022 s each on 16 vCPUs (AMD EPYC, Intel Xeon).", "r²SCAN+rVV10 single point of a slab in our DFT code (114 atoms): 425 s on 60 vCPUs (AMD EPYC).", "r²SCAN+rVV10 single point of a slab in our DFT code, 2 runs (50 to 64 atoms): 60 to 110 s each on 16 vCPUs (Intel Xeon)."]}